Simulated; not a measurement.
{"material": "amorphous W₆₅Al₁₉Ni₁₆", "nominal_atomic_percent": {"Al": 19.0, "Ni": 16.0, "W": 65.0}, "how_its_cells_were_made": "The learned potential PET-MAD-S 1.6 cooled 6 melts of about 100 atoms (starting temperature 3000 to 3300 K) at 33 to 100 K/ps, with its pressure corrected to DFT's, to 45% of their starting temperature, and then to 300 K in a few ps. VASP, in r²SCAN at one k-point, without spin, then relaxed each glass's atoms and volume at 0 K. So fast a quench leaves more disorder than a real glass has, and the composition may really crystallise or unmix.", "cell": "Number 1 of 6. One cell's values scatter about the glass's.", "atoms_in_the_cell": {"Al": 18, "Ni": 16, "W": 63}, "structure": {"method": "A learned potential's quench, relaxed in r²SCAN by VASP.", "cubic_cell_side_angstrom": 11.353, "positions_angstrom": {"Al": [[8.27, 6.12, 7.97], [10.84, 2.99, 0.69], [9.97, 3.8, 3.25], [1.68, 9.73, 0.4], [2.48, 1.34, 8.03], [6.48, 9.8, 5.5], [5.39, 10.53, 1.61], [5.76, 3.3, 2.41], [2.68, 5.94, 0.6], [3.12, 3.47, 1.7], [4.76, 2.89, 5.3], [0.85, 3.48, 8.71], [8.41, 0.31, 4.24], [10.93, 11.05, 4.8], [9.04, 4.36, 10.12], [1.79, 1.94, 5.61], [1.4, 10.83, 2.97], [9.63, 2.42, 8.06]], "Ni": [[6.17, 7.4, 6.9], [10.92, 10.99, 0.29], [4.28, 7.7, 8.47], [3.22, 10.87, 1.48], [2.6, 3.67, 7.01], [7.91, 2.63, 3.65], [4.62, 6.86, 10.83], [4.69, 4.39, 0.08], [1.39, 3.93, 11.34], [10.86, 9.55, 6.88], [5.08, 4.97, 4.13], [2.63, 0.11, 10.4], [7.69, 3.78, 8.14], [3.55, 8.28, 1.34], [8.08, 6.75, 5.47], [10.26, 4.85, 8.08]], "W": [[0.77, 8.73, 4.56], [7.2, 1.17, 8.5], [3.28, 10.11, 8.24], [2.73, 4.13, 4.3], [8.8, 7.28, 10.64], [1.16, 7.59, 2.11], [7.68, 5.26, 3.17], [7.26, 2.17, 6.09], [8.59, 10.0, 0.63], [4.38, 9.51, 10.59], [1.67, 8.3, 7.28], [6.47, 4.92, 6.14], [1.59, 1.33, 0.95], [8.39, 8.65, 7.38], [6.65, 10.99, 10.64], [3.12, 2.68, 10.26], [10.37, 6.43, 3.87], [5.88, 5.48, 9.0], [3.38, 1.33, 3.49], [10.7, 7.76, 8.77], [6.01, 9.99, 8.04], [7.31, 1.03, 1.62], [8.54, 7.52, 2.2], [10.51, 6.95, 6.35], [0.68, 10.11, 9.27], [10.0, 5.56, 1.15], [4.83, 0.4, 6.39], [3.99, 8.35, 5.87], [6.64, 8.06, 9.57], [10.12, 2.03, 5.29], [9.26, 10.44, 9.32], [2.18, 7.72, 9.99], [1.74, 6.36, 5.32], [3.97, 9.89, 3.82], [8.97, 4.42, 5.77], [4.65, 1.48, 0.65], [0.83, 2.35, 3.21], [0.04, 0.59, 7.28], [7.05, 5.6, 0.35], [0.96, 4.99, 2.54], [0.26, 1.3, 9.89], [6.13, 7.48, 4.1], [5.15, 6.09, 1.95], [3.31, 5.2, 9.25], [0.29, 5.8, 10.34], [7.25, 9.68, 3.03], [4.72, 0.81, 9.27], [8.98, 1.32, 10.79], [8.81, 11.23, 6.76], [1.23, 5.84, 7.86], [2.22, 10.71, 5.76], [9.15, 8.99, 4.87], [6.5, 2.87, 10.57], [5.85, 0.71, 3.92], [4.07, 5.72, 6.65], [8.35, 3.35, 1.17], [10.04, 0.99, 2.32], [5.11, 3.1, 7.92], [0.25, 4.17, 5.47], [10.88, 8.43, 0.07], [3.39, 6.98, 3.58], [6.32, 8.27, 0.88], [10.35, 9.55, 2.59]]}}, "density": {"method": "The volume that VASP's r²SCAN gave after the learned potential's quench.", "known_error": "Against 31 measured amorphous metals it was 3% high on average, and its root-mean-square error in a change was 9%.", "g_per_cm3": 14.8}, "resistivity": {"method": "Calculated by the Kubo–Greenwood formula, in r²SCAN without spin, by our plane-wave PAW DFT code, at 500 eV on a shifted 3×3×3 mesh. The formula's delta function is broadened to a half-width of 0.1 eV at 1/e of its height. The conductivity is averaged over the axes. The structure is VASP's relaxed one, with no thermal motion, so the temperature enters only by the Fermi function. Spin–orbit coupling, localisation beyond the cell, and a real sample's impurities, voids and surfaces are left out.", "known_error": "It narrowly missed our bar on 93 measured amorphous metals with under 40% of Mn, Fe and Co. It was about 10% low on average, and the root-mean-square error of the logarithm was 26% (32% among films), against 53% for one constant. By a split made afterwards, the 71 that are based on transition metals give 21% against 28%, with 83% of clearly different pairs in the right order, where our bar is 85%. All ten that measure over 300 µΩ cm came out at 0.4 to 0.7 of that. Only one of the 93 held nitrogen, and none was a boride or phosphide of an early transition metal.", "at_300_k_microohm_cm": 157.0, "at_other_broadenings_microohm_cm": {"0.05 eV": 161.0, "0.2 eV": 159.0, "0.4 eV": 150.0}, "notes_on_the_results": {"cautions": ["Among the checked alloys that were calculated at 100 to 200 µΩ cm, one constant did as well as this method (22%), so a small difference from another such alloy may not be real."]}}, "density_of_states": {"method": "Our sums over the same levels, in r²SCAN without spin, by our plane-wave PAW DFT code, each broadened by exp(−x²/s²) with s = 0.15 eV, and counting both spins.", "known_error": "It wasn't checked against measurements. A measured Sommerfeld coefficient is larger than the bare one, by the electrons' coupling to vibrations and spins.", "at_the_fermi_level_per_ev_and_atom": 0.62}, "run_times": ["r²SCAN ground state and Kubo–Greenwood sums in our DFT code (97 atoms): 179 s on 16 vCPUs (AMD EPYC)."]}